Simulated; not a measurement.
{"formula": "C22H12Br4FeO2S16", "space_group": "P1", "property": "plasma frequency and Fermi velocity", "method": {"name": "r²SCAN+rVV10", "program": "The DFT code and BoltzTraP2 26.3.1", "known_error": "In our tests on 28 metals, its plasma frequencies missed the measured ones by 13% in the median and were mostly too high, most of all in the magnets Fe and FeSn, at 1.7 and 2.6 times the measured."}, "notes": ["BoltzTraP2 interpolated the bands from 364 irreducible k-points. The sums over the Fermi surface are at 300 K, without spin–orbit coupling. The plasma frequency is Drude's, unscreened. All electrons are taken to have one mean free path λ, which isn't calculated. Correlations that make electrons heavier are left out.", "These are the figures of the magnetic order that is given, and can change much with that order.", "The remaining notes are on the crystal's structure and ground state.", "Without a U, r²SCAN+rVV10 can turn an insulating salt or complex with moments into a metal.", "r²SCAN+rVV10 can give a metal moments that are too large, or that the real one lacks, and can choose the wrong order."], "caution": "Some of these results are doubtful; see the notes after them.", "values": {"plasma_frequency_eV": 0.65, "rms_fermi_velocity_1e5_m_per_s": 1.47, "resistivity_times_mean_free_path_1e-16_ohm_m2": 211, "lowest_plasma_frequency_eV": 0.04, "highest_plasma_frequency_eV": 1.09, "resistivity_times_mean_free_path_along_best_axis_1e-16_ohm_m2": 79.4, "resistivity_times_mean_free_path_along_worst_axis_1e-16_ohm_m2": null, "spin_polarisation_of_current_percent": 2}, "structure": {"cell": {"a": 6.696, "b": 7.075, "c": 19.273, "alpha": 82.24, "beta": 87.49, "gamma": 79.89}, "sites": [["Fe", "1a", 0.0093, 0.0007, -0.002], ["H", "1a", 0.2532, 0.0565, 0.1531], ["H", "1a", 0.3079, 0.1428, 0.8473], ["H", "1a", 0.3237, 0.5582, 0.0674], ["H", "1a", 0.3467, 0.6032, 0.9337], ["H", "1a", 0.4002, 0.3406, 0.1241], ["H", "1a", 0.4168, 0.4309, 0.8744], ["H", "1a", 0.5249, 0.7321, 0.1366], ["H", "1a", 0.5541, 0.8265, 0.8628], ["H", "1a", 0.6277, 0.9678, 0.1938], ["H", "1a", 0.6717, 0.0872, 0.7918], ["H", "1a", 0.6794, 0.5377, 0.1009], ["H", "1a", 0.7032, 0.6024, 0.8948], ["C", "1a", 0.0058, 0.0232, 0.4289], ["C", "1a", 0.0135, 0.4305, 0.586], ["C", "1a", 0.1931, 0.454, 0.462], ["C", "1a", 0.2067, 0.8984, 0.5448], ["C", "1a", 0.2257, 0.3639, 0.5959], ["C", "1a", 0.2165, 0.9752, 0.41], ["C", "1a", 0.243, 0.4776, 0.3921], ["C", "1a", 0.2468, 0.5279, 0.2566], ["C", "1a", 0.2714, 0.7359, 0.7463], ["C", "1a", 0.2628, 0.8324, 0.6123], ["C", "1a", 0.2783, 0.9903, 0.3401], ["C", "1a", 0.2991, 0.2918, 0.6624], ["C", "1a", 0.3013, 0.03, 0.207], ["C", "1a", 0.3455, 0.176, 0.7923], ["C", "1a", 0.3707, 0.4979, 0.1206], ["C", "1a", 0.392, 0.5846, 0.8796], ["C", "1a", 0.4448, 0.4834, 0.275], ["C", "1a", 0.4682, 0.7007, 0.7239], ["C", "1a", 0.4944, 0.9816, 0.2279], ["C", "1a", 0.5333, 0.1447, 0.7637], ["C", "1a", 0.5564, 0.5753, 0.1383], ["C", "1a", 0.5808, 0.6716, 0.8596], ["O", "1a", 0.8686, 0.0845, 0.3879], ["O", "1a", 0.8856, 0.4401, 0.6331], ["S", "1a", 0.0671, 0.54, 0.3257], ["S", "1a", 0.0897, 0.8241, 0.6819], ["S", "1a", 0.1131, 0.0517, 0.2708], ["S", "1a", 0.1476, 0.2768, 0.7373], ["S", "1a", 0.1463, 0.5753, 0.173], ["S", "1a", 0.1701, 0.7089, 0.831], ["S", "1a", 0.3853, 0.3763, 0.5229], ["S", "1a", 0.3882, 0.8997, 0.4771], ["S", "1a", 0.4948, 0.4411, 0.3643], ["S", "1a", 0.5133, 0.7431, 0.6334], ["S", "1a", 0.5311, 0.9454, 0.3166], ["S", "1a", 0.5532, 0.2087, 0.6749], ["S", "1a", 0.6624, 0.4643, 0.2218], ["S", "1a", 0.6847, 0.6242, 0.7741], ["S", "1a", 0.9579, 0.9855, 0.5219], ["S", "1a", 0.9479, 0.4988, 0.4952], ["Br", "1a", 0.3623, -0.0038, -0.0009], ["Br", "1a", 0.8587, 0.1347, 0.0967], ["Br", "1a", 0.873, 0.1978, 0.8975], ["Br", "1a", 0.9481, 0.6821, 0.0001]], "relaxed_in": "r²SCAN+rVV10", "starting_structure": "a measured one from the Crystallography Open Database"}, "ground_state": {"method": "r²SCAN+rVV10", "program": "dft", "energy_above_hull_meV_per_atom": 229, "magnetic_order": "ferromagnetic", "kind_of_order_is_decided_in_this_method": false}, "notes_on_the_results": {"notes": ["The plasma frequency is 1.09 eV along b, 0.28 normal to the bc plane and 0.04 normal to the ab plane, with a root mean square of 0.65.", "The resistivity times λ is 79.4 × 10⁻¹⁶ Ω m² along b, 642 normal to the bc plane and 31000 normal to the ab plane, with a harmonic mean of 211. A product of over 999 isn't given as a value, since it is only rough, and the k-mesh's noise can make it far too low.", "The mean plasma frequency is 0.46 eV for the majority spin and 0.46 eV for the minority spin, which add in squares. In these sums the two spins have 0.03 and 0.09 states per eV and atom, with root-mean-square velocities of 2.07 and 1.19 × 10⁵ m/s. With one relaxation time, the current's spin polarisation is 2%, in favour of the majority spin.", "A plasma frequency under 0.2 eV may be mostly the k-mesh's noise.", "Its free electrons move almost only along one direction. Such a metal often opens a gap by a Peierls distortion, which needs a larger cell or less symmetry than the relaxation allows.", "The remaining notes are on the crystal's structure and ground state.", "The magnetic order is undecided, since the lowest states are too close to rank with confidence.", "The ground state's Fermi level lies about 0.6 eV above a gap of about 0.4 eV, with 3 electrons between them for every 57 atoms, and about 0.7 eV below a gap of about 0.4 eV, with 6 holes between them for every 57 atoms."]}, "run_times": {"this_property": ["r²SCAN+rVV10 single point with band energies, 5 runs (57 atoms, 112 k-points, spin-polarised): from 7.7 min (bands at 320 k-points) to 20 min (bands at 364 k-points) on 16 vCPUs, summing to 73 min.", "BoltzTraP2, band interpolation and Boltzmann transport, 3 runs (57 atoms, 6 bands): from 2 s (364 irreducible k-points) to 3 s (132 irreducible k-points) on 4 vCPUs (AMD EPYC), summing to 8 s.", "Together these used 19 vCPU-hours."]}}